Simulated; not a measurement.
{"formula": "CdSnAs2", "space_group": "I-42d", "property": "sound speeds, the Debye temperature, and rough estimates of the thermal conductivity", "method": {"name": "Christoffel's equation for sound, starting from the crystal as relaxed in revPBE", "program": "dft", "run_in": "revPBE", "by_quantity": ["Debye temperature, longitudinal speed of sound, transverse speed of sound: revPBE, from the elastic constants"], "in_general": "The elastic constants, from strained cells in the ground state's own method, give the speeds and the Debye temperature. Cahill's model gives the conductivity of a glass, and Slack's formula a rough one for the crystal, with no scattering calculated and the anharmonicity guessed from Poisson's ratio. In our test on 51 measured crystals, with r²SCAN's elastic constants, Slack's was typically off by a factor of 2.6, either way. The ground state's own program gives the stresses. Our own scripts fit the elastic constants to them, and apply the published formulas."}, "values": {"longitudinal_sound_speed_of_a_polycrystal_in_km/s": 3.74, "shear_sound_speed_of_a_polycrystal_in_km/s": 2.06, "Debye_mean_of_the_sound_speeds_in_km/s": 2.28, "highest_sound_speed_in_any_direction_in_km/s": 3.98, "lowest_sound_speed_in_any_direction_in_km/s": 1.66, "acoustic_impedance_of_a_polycrystal_in_MRayl": 19.6, "Debye_temperature_from_the_elastic_constants_in_K": 218, "least_lattice_thermal_conductivity_at_300_K_by_Cahill's_model_in_W/(m_K)": 0.44, "lattice_thermal_conductivity_at_300_K_by_Slack's_formula_in_W/(m_K)": 2.9}, "structure": {"cell": {"a": 6.27, "c": 12.276}, "sites": [["Cd", "4a", 0, 0, 0], ["Sn", "4b", 0, 0, 0.5], ["As", "8d", 0.2542, 0.25, 0.125]], "relaxed_in": "revPBE", "starting_structure": "a calculated one from the Materials Project"}, "notes_on_the_results": {"notes": ["Sound, from the elastic constants by the DFT code's revPBE: in a polycrystal 3.74 km/s lengthwise and 2.06 in shear, from a bulk modulus of 43.4 GPa, a shear modulus of 22.3 GPa and a density of 5.24 g/cm³. Its acoustic impedance is 19.6 MRayl.", "The three waves' speeds in km/s are 3.48, 2.39 and 2.36 along a; 3.44, 2.39 and 2.39 along c. Over all directions they range from 1.66 to 3.98.", "Debye temperature: 218 K, from a mean speed of 2.28 km/s, which is over the single crystal's directions and weights the slowest waves most.", "Cahill's model gives 0.44 W/(m K) at 300 K for the conductivity that its lattice would have as a glass, which is roughly the least that it could have.", "Slack's formula gives 2.9 W/(m K) at 300 K, for 8 atoms in the primitive cell and a Grüneisen parameter of 1.66, which is only guessed from Poisson's ratio, 0.28. No scattering of phonons was calculated."]}, "run_times": {"this_calculation": ["revPBE relaxation in a fixed cell for the elastic constants, 4 runs (8 atoms, 11×11×11 k-mesh, 5 steps): 58 s to 2.1 min each on 16 vCPUs (AMD EPYC), summing to 6.0 min."]}}